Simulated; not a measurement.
{"formula": "ScZrTiIn", "space_group": "P4/nmm", "property": "Bader charges", "method": {"name": "r²SCAN, with Bader's analysis of the density", "program": "our DFT code", "known_error": "In our tests on over 100 crystals, our DFT code's and VASP's mean charges of an element differed by 0.01 e in the median, and by about 0.3 e at most, in perchlorates, where our DFT code's match a calculation with all the electrons."}, "notes": ["A Bader charge is not an oxidation state: in a salt it's usually smaller, and in an alloy it also counts how the atoms share the space.", "Our own script averages the atoms' charges, and gives any maximum of the density on a bond between two like atoms of a non-metal or metalloid to those atoms.", "Electrons between the atoms, as in an electride, count as an atom's unless the density has a maximum there.", "The remaining notes are on the crystal's structure and ground state.", "r²SCAN can give a metal moments that are too large, or that the real one lacks, and can choose the wrong order."], "caution": "The crystal's structure or ground state is in some doubt; see the notes after the results.", "structure": {"origin_choice": 2, "cell": {"a": 4.313, "c": 9.139}, "sites": [["Sc", "2a", 0.75, 0.25, 0], ["Zr", "2c", 0.25, 0.25, 0.2654], ["Ti", "2b", 0.75, 0.25, 0.5], ["In", "2c", 0.25, 0.25, 0.7371]], "relaxed_in": "r²SCAN", "starting_structure": "a calculated one from the Alexandria database"}, "values": {"mean_charges_e": {"Sc": 1.06, "Zr": -0.05, "Ti": 0.59, "In": -1.6}, "mean_basin_volumes_Å3": {"Sc": 14.8, "Zr": 24.4, "Ti": 15.7, "In": 30.1}}, "ground_state": {"method": "r²SCAN", "program": "our DFT code", "energy_above_hull_meV_per_atom": 97, "magnetic_order": "antiferromagnetic"}, "notes_on_the_results": {"notes": ["The remaining notes are on the crystal's structure and ground state.", "In its magnetic order, a distortion strains the crystal by up to 0.7% and shifts atoms by up to 0.03 Å, which is averaged out in the structure that is given."]}, "run_times": {"this_property": ["Our DFT code, r²SCAN single point with Bader charges (16 atoms, 256 k-points, spin-polarised): 3.2 min on 16 vCPUs (Intel Xeon)."]}}